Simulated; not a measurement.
{"formula": "MgPdPt2", "space_group": "P4/mmm", "property": "Bader charges", "method": {"name": "r²SCAN, with Bader's analysis of the density", "program": "our DFT code", "known_error": "In our tests on over 100 crystals, our DFT code's and VASP's mean charges of an element differed by 0.01 e in the median, and by about 0.3 e at most, in perchlorates, where our DFT code's match a calculation with all the electrons."}, "notes": ["A Bader charge is not an oxidation state: in a salt it's usually smaller, and in an alloy it also counts how the atoms share the space.", "Our own script averages the atoms' charges, and gives any maximum of the density on a bond between two like atoms of a non-metal or metalloid to those atoms.", "Electrons between the atoms, as in an electride, count as an atom's unless the density has a maximum there.", "The values leave out spin–orbit coupling."], "values": {"mean_charges_e": {"Mg": 1.65, "Pd": -0.28, "Pt": -0.69}, "mean_basin_volumes_Å3": {"Mg": 5.0, "Pd": 16.5, "Pt": 19.6}}, "structure": {"cell": {"a": 3.918, "c": 3.953}, "sites": [["Mg", "1a", 0, 0, 0], ["Pd", "1c", 0.5, 0.5, 0], ["Pt", "2e", 0, 0.5, 0.5]], "relaxed_in": "r²SCAN", "starting_structure": "a calculated one from the Open Quantum Materials Database"}, "ground_state": {"method": "r²SCAN", "program": "our DFT code", "energy_above_hull_meV_per_atom": 3, "magnetic_order": "none"}, "run_times": {"this_property": ["Our DFT code, r²SCAN single point with Bader charges (4 atoms, 3,528 k-points): 18 s on 4 vCPUs (AMD EPYC)."]}}